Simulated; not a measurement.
{"formula": "Ca3YIn4", "space_group": "P4/mmm", "property": "plasma frequency and Fermi velocity", "method": {"name": "r²SCAN", "program": "The DFT code and BoltzTraP2 26.3.1", "known_error": "In our tests on 28 metals, its plasma frequencies missed the measured ones by 13% in the median and were mostly too high, most of all in the magnets Fe and FeSn, at 1.7 and 2.6 times the measured."}, "notes": ["BoltzTraP2 interpolated the bands from 255 irreducible k-points. The sums over the Fermi surface are at 300 K, without spin–orbit coupling. The plasma frequency is Drude's, unscreened. All electrons are taken to have one mean free path λ, which isn't calculated. Correlations that make electrons heavier are left out."], "values": {"plasma_frequency_eV": 4.81, "rms_fermi_velocity_1e5_m_per_s": 7.16, "resistivity_times_mean_free_path_1e-16_ohm_m2": 16.7, "lowest_plasma_frequency_eV": 4.8, "highest_plasma_frequency_eV": 4.84, "resistivity_times_mean_free_path_along_best_axis_1e-16_ohm_m2": 16.6, "resistivity_times_mean_free_path_along_worst_axis_1e-16_ohm_m2": 16.8}, "structure": {"cell": {"a": 3.8, "c": 15.411}, "sites": [["Ca", "1a", 0, 0, 0], ["Ca", "2g", 0, 0, 0.2525], ["Y", "1b", 0, 0, 0.5], ["In", "2h", 0.5, 0.5, 0.1275], ["In", "2h", 0.5, 0.5, 0.3799]], "relaxed_in": "r²SCAN", "starting_structure": "a calculated one from the Alexandria database"}, "ground_state": {"method": "r²SCAN", "program": "dft", "energy_above_hull_meV_per_atom": 6, "magnetic_order": "none"}, "notes_on_the_results": {"notes": ["The plasma frequency is 4.80 eV in the ab plane and 4.84 along c, with a root mean square of 4.81. On their own k-mesh, these sums have 0.48 states per eV and atom at the Fermi level.", "The resistivity times λ is 16.6 × 10⁻¹⁶ Ω m² in the ab plane and 16.8 along c, with a harmonic mean of 16.7."]}, "run_times": {"this_property": ["r²SCAN single point with band energies, 2 runs (8 atoms, 256 k-points): 21 s (bands at 45 k-points) and 29 s (bands at 98 k-points) on 4 vCPUs (AMD EPYC).", "r²SCAN single point with band energies, 3 runs (8 atoms, 256 k-points): from 13 s (bands at 255 k-points) to 25 s (bands at 320 k-points) on 16 vCPUs (AMD EPYC), summing to 60 s.", "BoltzTraP2, band interpolation and Boltzmann transport, 3 runs (8 atoms, 8 bands): from 9 s (45 irreducible k-points) to 11 s (255 irreducible k-points) on 4 vCPUs (Intel Xeon), summing to 31 s.", "Together these used 21 vCPU-minutes."]}}